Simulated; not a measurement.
{"molecule": "RuOF4", "what": "How tetrafluorooxoruthenium ionises, takes up an electron and breaks into ions, in the gas", "formula": "F4ORu", "about": "Each species is calculated as one molecule in vacuum, in its lowest form found. Molecules are chosen to fill series, and some have never been made.", "series": ["The ions of MOF4, in the gas", "The ions of Ru(O)X4, in the gas", "The ions of RuOFₙ, in the gas", "Ions by the loss of O from MOF4, in the gas", "Ions by the loss of O from Ru(O)X4, in the gas", "Ions by the loss of O from RuOFₙ, in the gas", "Ions by the loss of F from MOF4, in the gas", "Ions by the loss of X from Ru(O)X4, in the gas", "Ions by the loss of F from RuOFₙ, in the gas"], "method": {"program": "PySCF 2.15.1, with density fitting. Our own code converges most of its orbitals, by direct minimisation, moves the atoms, and does some of its sums in a faster order.", "structures": "Relaxed in ωB97X-D3(BJ) and def2-TZVP (def2-SVP on C and H past 12 atoms), with core potentials beyond Kr, and with diffuse s and p functions for an anion. Differences of its forces gave the harmonic vibrations. Hirshfeld's charges and spins rest on spherical, spin-restricted Hartree–Fock atoms in their ground configurations, with fractional fillings.", "search": "A neutral's shapes, conformers and spins were searched with the learned potential OrbMol-v2, and then with DFT. Each ion was relaxed in its likely spins, first in def2-SVP, from the neutral's structure, from forms that the potential proposed and, with up to 8 atoms, from stretched and bent ones. It's the lowest form that any start reached, even if its bonds changed. Other isomers weren't searched for, and may lie lower.", "energies": "Differences of single points on those structures, with all electrons and scalar relativity (X2C), in x2c-TZVPPall with diffuse s, p and d functions (on H, x2c-TZVPall with a diffuse s). Each electronic state is the lowest found in ωB97X-D3(BJ), and the other methods start from it. Open shells are unrestricted, and so is a singlet where that was found to lower it. The main method is ωB97M-V, whose VV10 term is added after convergence, and B2GP-PLYP is a double hybrid. Each species has the spin that is lowest in ωB97M-V, unless all three other functionals put another lower. PBE0, and r²SCAN more so, tend to spread a hole or an extra electron too widely, which makes such ions too stable. An anion counts only if it holds its electron, in ωB97M-V and at its own structure, since the energy of one that doesn't depends on the basis.", "CCSD(T)": "On BHandHLYP's determinant of the same state, in x2c-QZVPPall with diffuse s to f functions (on H, x2c-TZVPPall with diffuse s and p). The empty orbitals are cut to the natural ones with fillings over about 10⁻⁴, and MP2 adds the rest. The valence is correlated, with the outer core of groups 1 to 12 and the filled d shell of groups 13 and 14. It isn't extrapolated to a complete basis.", "shared_terms": "Every method's value includes the same spin–orbit shift, from two-component X2C with Boettger's screening, in a split-valence basis, with 30% exact and 70% non-collinear Slater exchange, whose spin part is scaled where a transition metal's spin would otherwise change. In tests that scaling itself lowered a state by up to 0.14 eV (2% of an ionisation energy), and which states had it isn't recorded. The shift can also miss much of a degenerate level's lowering, which matters most in small radicals of heavy metals. Adiabatic values and thresholds are for 0 K, with the same unscaled zero-point energies. Vertical ones have none. An affinity is positive where the anion lies below the neutral.", "neutrals_whose_search_was_refined_in_PBE0-D3(BJ)_in_dft": ["RuF4"]}, "checks_against_measurements": ["On 24 measured vertical ionisation energies of transition metals' compounds (d⁰ and d¹⁰ halides and oxides, metallocenes and two carbonyls), ωB97M-V is off by a mean of 0.22 eV (2.3%), which passes the limit of 5% that was set beforehand, as do its trends. It had no case like this one, so this counts as unchecked.", "On 23 measured adiabatic ionisation energies of transition metals' compounds (small oxides, carbonyls, Cp compounds and three monofluorides), ωB97M-V is off by a mean of 0.22 eV (2.9%), which passes the limit of 5% that was set beforehand, as do its trends. It had no case like this one, so this counts as unchecked.", "On 36 measured adiabatic electron affinities of transition metals' compounds (mostly oxides and carbonyls, with only two halides), ωB97M-V is off by a mean of 0.20 eV (9.8%), which passes the limit of 12% that was set beforehand, as do its trends. It had no case like this one, so this counts as unchecked.", "On 14 measured vertical detachment energies (two thirds of them of metal halides' closed-shell anions), ωB97M-V is off by a mean of 0.13 eV (2.7%), but that is too few to judge. It gave no value for 1 more. Its mean signed error is -2.0%, and its largest is 0.22 eV. Its differences between related molecules are 17% off, and 5 of the 5 that are clearly not zero have the right sign. The other methods' mean errors are PBE0-D3(BJ) 11.1% on 14, r²SCAN-D4 15.0% on 14, B2GP-PLYP-D3(BJ) 5.4% on 14, CCSD(T) 1.2% on 14.", "On 16 measured thresholds of dissociative ionisation (of halomethanes, three hydrides and three carbonyls), ωB97M-V is off by a mean of 0.25 eV (2.1%), which passes the limit of 3% that was set beforehand, as do its trends. It had no case like this one, so this counts as unchecked.", "Vertical affinities and the other thresholds have no check of their own."], "check_of_the_search": "120 of these molecules, of up to 25 atoms, were drawn at random and calculated again from other starts, with twice the search. Of 63 main-group ones, 59 kept their ionisation energies and adiabatic affinity within 0.05 eV (about 0.5% of an ionisation energy), and in 1 a value changed by over 0.2 eV or only one search found the ion. Of 57 with a transition metal, 54 kept their ionisation energies and adiabatic affinity within 0.05 eV (about 0.5% of an ionisation energy), and in none a value changed by over 0.2 eV or only one search found the ion.", "check_in_a_second_code": "Psi4 1.11 repeated ωB97M-V's single points for 56 small molecules drawn at random, from its own first guess and with no search for the electronic state. Of 99 adiabatic ionisation energies and affinities, 88 agree within 0.02 eV (about 0.2% of an ionisation energy, or 1% of an affinity), and 9 differ by over 0.1 eV. In 8 of those Psi4's total energies are the higher, as they would be if it stopped in a higher state. The median difference is 0.3 meV. ", "doubts": ["Some of these results are doubtful; see the notes after them."], "ionisation": {"vertical_ionisation_energy": {"eV": {"ωB97M-V": 12.41, "PBE0-D3(BJ)": 12.03, "r²SCAN-D4": 11.37, "B2GP-PLYP-D3(BJ)": 12.18, "CCSD(T)": 12.04}, "agreement": "They agree on its sign, and span 1.04 eV (8% of ωB97M-V's).", "of_which_eV": {"spin–orbit": 0.01}}, "adiabatic_ionisation_energy": {"eV": {"ωB97M-V": 12.21, "PBE0-D3(BJ)": 11.84, "r²SCAN-D4": 11.29, "B2GP-PLYP-D3(BJ)": 12.1, "CCSD(T)": 11.93}, "agreement": "They agree on its sign, and span 0.92 eV (8% of ωB97M-V's).", "of_which_eV": {"zero-point": 0.02, "spin–orbit": 0.01}}, "the_ion's_relaxation_from_the_neutral's_structure_in_ωB97M-V_eV": -0.21, "the_orbital_that_is_emptied_in_ωB97M-V": {"percent_on": {"Ru 4d": 58, "F 2p": 40}, "rms_radius_Å": 1.3, "without_that_electron_it_is_a": "doublet"}}, "attachment": {"vertical_electron_affinity": {"eV": {"ωB97M-V": 3.56, "PBE0-D3(BJ)": 3.37, "r²SCAN-D4": 2.88, "B2GP-PLYP-D3(BJ)": 3.03, "CCSD(T)": 3.3}, "agreement": "They agree on its sign, and span 0.68 eV (19% of ωB97M-V's).", "of_which_eV": {"spin–orbit": 0.07}}, "adiabatic_electron_affinity": {"eV": {"ωB97M-V": 4.51, "PBE0-D3(BJ)": 4.29, "r²SCAN-D4": 3.94, "B2GP-PLYP-D3(BJ)": 4.16, "CCSD(T)": 4.35}, "agreement": "They agree on its sign, and span 0.57 eV (13% of ωB97M-V's).", "of_which_eV": {"zero-point": 0.05, "spin–orbit": 0.01}}, "anion's_vertical_detachment_energy": {"eV": {"ωB97M-V": 5.11, "PBE0-D3(BJ)": 4.83, "r²SCAN-D4": 4.25, "B2GP-PLYP-D3(BJ)": 4.38, "CCSD(T)": 4.74}, "agreement": "They agree on its sign, and span 0.86 eV (17% of ωB97M-V's).", "of_which_eV": {"spin–orbit": -0.01}}, "the_ion's_relaxation_from_the_neutral's_structure_in_ωB97M-V_eV": -0.97, "the_extra_electron's_orbital_in_the_relaxed_anion_in_ωB97M-V": {"percent_on": {"Ru 4d": 51, "O 2p": 31, "F 2p": 16}, "rms_radius_Å": 1.4, "without_that_electron_it_is_a": "singlet"}}, "breaking": {"a_threshold_is": "The least energy that an electron has to bring, for two parts at rest in their lowest forms. An ion can appear later than that, since no barrier or rate of breaking is calculated, and attachment happens only at the molecule's resonances, which aren't calculated either. A negative threshold means that the step gives out energy. To break a bond into neutrals or an ion pair, an electron usually has to excite the molecule first, which can take several eV more than the energy given. Only the breaks that are listed were calculated, and another, such as one within a ligand or the loss of H2 or HX, may need less.", "breaks": [{"parts": [{"species": "RuF4", "name": "ruthenium tetrafluoride", "spins": {"RuF4": "quintet", "RuF4⁺": "doublet", "RuF4⁻": "quartet"}, "in_ωB97M-V_eV": {"adiabatic ionisation energy": 11.58, "adiabatic electron affinity": 4.58}}, {"species": "O", "name": "oxygen atom", "spins": {"O": "triplet", "O⁺": "quartet", "O⁻": "doublet"}, "in_ωB97M-V_eV": {"adiabatic ionisation energy": 13.79, "adiabatic electron affinity": 1.47}}], "thresholds": [{"bond dissociation energy at 0 K": "RuOF4 → RuF4 + O", "eV": {"ωB97M-V": 3.21, "PBE0-D3(BJ)": 3.18, "r²SCAN-D4": 3.79, "B2GP-PLYP-D3(BJ)": 3.94, "CCSD(T)": 3.54}, "agreement": "They agree on its sign, and span 0.76 eV (24% of ωB97M-V's).", "of_which_eV": {"zero-point": -0.13, "spin–orbit": 0.0}}, {"dissociative ionisation": "e⁻ + RuOF4 → RuF4⁺ + O + 2 e⁻", "eV": {"ωB97M-V": 14.79, "PBE0-D3(BJ)": 14.8, "r²SCAN-D4": 15.19, "B2GP-PLYP-D3(BJ)": 15.47, "CCSD(T)": 15.3}, "agreement": "They agree on its sign, and span 0.68 eV (5% of ωB97M-V's).", "of_which_eV": {"zero-point": -0.14, "spin–orbit": -0.02}, "dissociation_energy_of_RuOF4⁺_into_these_in_ωB97M-V_eV": 2.58}, {"dissociative ionisation": "e⁻ + RuOF4 → RuF4 + O⁺ + 2 e⁻", "eV": {"ωB97M-V": 17.0, "PBE0-D3(BJ)": 17.01, "r²SCAN-D4": 17.48, "B2GP-PLYP-D3(BJ)": 17.59, "CCSD(T)": 17.04}, "agreement": "They agree on its sign, and span 0.59 eV (3% of ωB97M-V's).", "of_which_eV": {"zero-point": -0.13, "spin–orbit": 0.0}, "dissociation_energy_of_RuOF4⁺_into_these_in_ωB97M-V_eV": 4.78}, {"dissociative attachment": "e⁻ + RuOF4 → RuF4⁻ + O", "eV": {"ωB97M-V": -1.37, "PBE0-D3(BJ)": -1.07, "r²SCAN-D4": -0.23, "B2GP-PLYP-D3(BJ)": -0.49, "CCSD(T)": -0.97}, "agreement": "They agree on its sign, and span 1.14 eV (83% of ωB97M-V's).", "of_which_eV": {"zero-point": -0.16, "spin–orbit": 0.0}, "dissociation_energy_of_RuOF4⁻_into_these_in_ωB97M-V_eV": 3.15}, {"dissociative attachment": "e⁻ + RuOF4 → RuF4 + O⁻", "eV": {"ωB97M-V": 1.74, "PBE0-D3(BJ)": 1.82, "r²SCAN-D4": 2.3, "B2GP-PLYP-D3(BJ)": 2.57, "CCSD(T)": 2.14}, "agreement": "They agree on its sign, and span 0.83 eV (48% of ωB97M-V's).", "of_which_eV": {"zero-point": -0.13, "spin–orbit": 0.0}, "dissociation_energy_of_RuOF4⁻_into_these_in_ωB97M-V_eV": 6.25}, {"ion pair": "e⁻ + RuOF4 → RuF4⁻ + O⁺ + e⁻", "eV": {"ωB97M-V": 12.42, "PBE0-D3(BJ)": 12.76, "r²SCAN-D4": 13.46, "B2GP-PLYP-D3(BJ)": 13.16, "CCSD(T)": 12.54}, "agreement": "They agree on its sign, and span 1.04 eV (8% of ωB97M-V's).", "of_which_eV": {"zero-point": -0.16, "spin–orbit": 0.0}}]}, {"parts": [{"species": "RuOF3", "name": "trifluorooxoruthenium", "spins": {"RuOF3": "doublet", "RuOF3⁺": "triplet", "RuOF3⁻": "singlet"}, "in_ωB97M-V_eV": {"adiabatic ionisation energy": 11.15, "adiabatic electron affinity": 3.7}}, {"species": "F", "name": "fluorine atom", "spins": {"F": "doublet", "F⁺": "triplet", "F⁻": "singlet"}, "in_ωB97M-V_eV": {"adiabatic ionisation energy": 17.43, "adiabatic electron affinity": 3.34}}], "thresholds": [{"bond dissociation energy at 0 K": "RuOF4 → RuOF3 + F", "eV": {"ωB97M-V": 2.76, "PBE0-D3(BJ)": 2.82, "r²SCAN-D4": 3.31, "B2GP-PLYP-D3(BJ)": 3.12, "CCSD(T)": 2.99}, "agreement": "They agree on its sign, and span 0.55 eV (20% of ωB97M-V's).", "of_which_eV": {"zero-point": -0.12, "spin–orbit": -0.01}}, {"dissociative ionisation": "e⁻ + RuOF4 → RuOF3⁺ + F + 2 e⁻", "eV": {"ωB97M-V": 13.91, "PBE0-D3(BJ)": 13.68, "r²SCAN-D4": 13.76, "B2GP-PLYP-D3(BJ)": 13.91, "CCSD(T)": 13.93}, "agreement": "They agree on its sign, and span 0.25 eV (2% of ωB97M-V's).", "of_which_eV": {"zero-point": -0.09, "spin–orbit": 0.0}, "dissociation_energy_of_RuOF4⁺_into_these_in_ωB97M-V_eV": 1.7}, {"dissociative ionisation": "e⁻ + RuOF4 → RuOF3 + F⁺ + 2 e⁻", "eV": {"ωB97M-V": 20.19, "PBE0-D3(BJ)": 20.25, "r²SCAN-D4": 20.83, "B2GP-PLYP-D3(BJ)": 20.49, "CCSD(T)": 20.32}, "agreement": "They agree on its sign, and span 0.64 eV (3% of ωB97M-V's).", "of_which_eV": {"zero-point": -0.12, "spin–orbit": -0.01}, "dissociation_energy_of_RuOF4⁺_into_these_in_ωB97M-V_eV": 7.98}, {"dissociative attachment": "e⁻ + RuOF4 → RuOF3⁻ + F", "eV": {"ωB97M-V": -0.93, "PBE0-D3(BJ)": -0.54, "r²SCAN-D4": 0.3, "B2GP-PLYP-D3(BJ)": -0.27, "CCSD(T)": -0.58}, "agreement": "They disagree on its sign, and span 1.23 eV (132% of ωB97M-V's).", "of_which_eV": {"zero-point": -0.14, "spin–orbit": -0.01}, "dissociation_energy_of_RuOF4⁻_into_these_in_ωB97M-V_eV": 3.58}, {"dissociative attachment": "e⁻ + RuOF4 → RuOF3 + F⁻", "eV": {"ωB97M-V": -0.57, "PBE0-D3(BJ)": -0.4, "r²SCAN-D4": 0.02, "B2GP-PLYP-D3(BJ)": -0.23, "CCSD(T)": -0.35}, "agreement": "They leave its sign open, as one is within 0.05 eV of zero, and span 0.59 eV (104% of ωB97M-V's).", "of_which_eV": {"zero-point": -0.12, "spin–orbit": -0.01}, "dissociation_energy_of_RuOF4⁻_into_these_in_ωB97M-V_eV": 3.94}, {"ion pair": "e⁻ + RuOF4 → RuOF3⁺ + F⁻ + e⁻", "eV": {"ωB97M-V": 10.58, "PBE0-D3(BJ)": 10.46, "r²SCAN-D4": 10.47, "B2GP-PLYP-D3(BJ)": 10.56, "CCSD(T)": 10.59}, "agreement": "They agree on its sign, and span 0.13 eV (1% of ωB97M-V's).", "of_which_eV": {"zero-point": -0.09, "spin–orbit": 0.0}}]}], "notes": ["In ωB97M-V the lowest dissociative ionisation here is e⁻ + RuOF4 → RuOF3⁺ + F + 2 e⁻, at 13.91 eV. It's the lowest in the other methods too.", "In ωB97M-V the lowest dissociative attachment here is e⁻ + RuOF4 → RuF4⁻ + O, at -1.37 eV. It's the lowest in the other methods too."]}, "structures": [{"species": "RuOF4", "spin": "singlet", "spins_relaxed": ["singlet", "triplet"], "electronic_energies_of_other_low_spins_over_this_one_eV": {"triplet": {"ωB97M-V": 0.45, "PBE0-D3(BJ)": 0.26, "r²SCAN-D4": 0.16, "B2GP-PLYP-D3(BJ)": 0.89}}, "starts_relaxed": {"by the learned potential": 22, "by DFT": 10}, "in_ωB97X-D3(BJ)": {"parts": [{"part": "Ru", "count": 1, "Hirshfeld_charge_e": 1.0}, {"part": "O", "count": 1, "distances_Å": {"Ru–O": 1.581}, "Hirshfeld_charge_e": -0.11}, {"part": "F", "count": 4, "distances_Å": {"Ru–F": 1.829}, "Hirshfeld_charge_e": -0.22}], "angles_degrees": {"F–Ru–F": [83, 139, 140], "F–Ru–O": [110]}, "zero_point_energy_eV": 0.37, "harmonic_wavenumbers_cm⁻¹": "100 256 258 269 327 361 361 638 716 737 737 1201", "atoms_Å": "Ru 0.000 0.000 0.000; O -0.431 -0.660 -1.371; F -0.650 -0.975 1.404; F 1.604 -0.684 0.554; F 0.997 1.503 -0.306; F -1.261 1.211 0.540"}}, {"species": "RuOF4⁺", "spin": "doublet", "⟨S²⟩_in_ωB97M-V": 0.76, "starts_relaxed": {"by the learned potential": 22, "by DFT": 11}, "in_ωB97X-D3(BJ)": {"parts": [{"part": "Ru", "count": 1, "Hirshfeld_charge_e": 1.27, "Hirshfeld_spin": 0.69}, {"part": "O", "count": 1, "distances_Å": {"Ru–O": 1.58}, "Hirshfeld_charge_e": 0.05, "Hirshfeld_spin": -0.1}, {"part": "F", "count": 4, "distances_Å": {"Ru–F": 1.779}, "Hirshfeld_charge_e": -0.08, "Hirshfeld_spin": 0.1}], "angles_degrees": {"F–Ru–F": [85, 145], "F–Ru–O": [107, 108]}, "zero_point_energy_eV": 0.387, "harmonic_wavenumbers_cm⁻¹": "101 275 276 290 335 336 372 678 772 800 800 1201", "atoms_Å": "Ru 0.000 0.000 0.000; O -0.315 -0.618 -1.419; F -0.738 -1.065 1.219; F 1.539 -0.695 0.560; F 0.951 1.481 -0.260; F -1.322 1.117 0.410"}}, {"species": "RuOF4⁻", "spin": "doublet", "⟨S²⟩_in_ωB97M-V": 0.75, "spins_relaxed": ["doublet", "quartet"], "electronic_energies_of_other_low_spins_over_this_one_eV": {"quartet": {"ωB97M-V": 0.17, "PBE0-D3(BJ)": -0.02, "r²SCAN-D4": -0.13, "B2GP-PLYP-D3(BJ)": 0.1}}, "starts_relaxed": {"by the learned potential": 26, "by DFT": 17}, "in_ωB97X-D3(BJ)": {"parts": [{"part": "Ru", "count": 1, "Hirshfeld_charge_e": 0.74, "Hirshfeld_spin": 0.62}, {"part": "O", "count": 1, "distances_Å": {"Ru–O": 1.638}, "Hirshfeld_charge_e": -0.3, "Hirshfeld_spin": 0.31}, {"part": "F", "count": 2, "distances_Å": {"Ru–F": 1.854}, "Hirshfeld_charge_e": -0.31, "Hirshfeld_spin": 0.0}, {"part": "F", "count": 2, "distances_Å": {"Ru–F": 1.945}, "Hirshfeld_charge_e": -0.41, "Hirshfeld_spin": 0.04}], "angles_degrees": {"F–Ru–F": [87, 88, 128, 169], "F–Ru–O": [96, 116]}, "zero_point_energy_eV": 0.319, "harmonic_wavenumbers_cm⁻¹": "141 210 225 241 242 283 294 536 567 645 677 1088", "atoms_Å": "Ru 0.000 0.000 0.000; O -0.383 -0.609 -1.472; F -0.516 -1.015 1.463; F 1.738 -0.865 0.119; F 0.897 1.622 0.006; F -1.647 1.009 0.229"}}], "notes_on_the_results": {"doubts": ["ωB97M-V is 0.51 eV from CCSD(T) for e⁻ + RuOF4 → RuF4⁺ + O + 2 e⁻ (and over 0.35 eV for the vertical ionisation energy, the anion's vertical detachment energy and 3 more thresholds), so the main value is unsure.", "CCSD(T) is unsure, since its triples move it by 1.36 eV for e⁻ + RuOF4 → RuF4⁻ + O⁺ + e⁻ (and over 0.6 eV for the adiabatic ionisation energy, the anion's vertical detachment energy, the vertical ionisation energy and 5 more thresholds).", "In the reference determinant of B2GP-PLYP-D3(BJ), RuOF4⁺ is a mixture of spins (⟨S²⟩ is 1.05, against 0.75 for a pure doublet), which makes B2GP-PLYP-D3(BJ) less sure.", "The methods disagree on the spin of RuOF4⁻: the quartet is lower in PBE0-D3(BJ) and r²SCAN-D4, by up to 0.13 eV. The relaxed RuOF4⁻ is taken as the doublet in every method.", "The methods disagree on the spin of RuF4⁺: the quartet is lower in r²SCAN-D4, by up to 0.04 eV. The relaxed RuF4⁺ is taken as the doublet in every method.", "The methods disagree on the spin of RuOF3⁻: the triplet is lower in r²SCAN-D4, by up to 0.15 eV. The relaxed RuOF3⁻ is taken as the singlet in every method.", "The methods disagree on the spin of RuOF3⁻: the quintet is lower in r²SCAN-D4, by up to 0.05 eV. The relaxed RuOF3⁻ is taken as the singlet in every method.", "In the reference determinant of B2GP-PLYP-D3(BJ), RuOF4⁺ at the neutral's structure is a mixture of spins (⟨S²⟩ is 1.04, against 0.75 for a pure doublet), which makes B2GP-PLYP-D3(BJ) less sure."]}, "run_times": ["search over shapes, conformers and spins, with the learned potential OrbMol-v2, 2 runs (5 to 6 atoms): 16 to 18 s each on 4 vCPUs (Intel Xeon).", "ωB97X-D3(BJ) relaxations of a neutral species, with its vibrations, and its single points in four functionals and with spin–orbit coupling, and its ions at that structure, its Hartree–Fock orbitals and its dipole in small fields, in PySCF, 5 runs (1 to 6 atoms): 14 to 1,754 s each on 4 vCPUs (AMD EPYC).", "CCSD(T) in a quadruple-zeta basis, in PySCF, 6 runs (6 atoms): 297 to 2,031 s each on 32 vCPUs (AMD EPYC).", "search over the ions' shapes, conformers and spins, with the learned potential OrbMol-v2, 3 runs (5 to 6 atoms): 26 to 37 s each on 4 vCPUs (AMD EPYC, Intel Xeon).", "ωB97X-D3(BJ) relaxations of a cation, with its vibrations, and its single points in four functionals and with spin–orbit coupling, in PySCF, 5 runs (1 to 6 atoms): 7 to 1,166 s each on 4 vCPUs (AMD EPYC, Intel Xeon).", "ωB97X-D3(BJ) relaxations of an anion, with its vibrations, and its single points in four functionals and with spin–orbit coupling, in PySCF, 5 runs (1 to 6 atoms): 10 to 2,477 s each on 4 vCPUs (AMD EPYC, Intel Xeon).", "CCSD(T) in a quadruple-zeta basis, in PySCF, 12 runs (5 atoms): 175 to 2,837 s each on 16 vCPUs (AMD EPYC, Intel Xeon).", "CCSD(T) in a quadruple-zeta basis, in PySCF, 6 runs (1 atoms): 5 to 10 s each on 4 vCPUs (AMD EPYC).", "a repeat of a neutral's Hartree–Fock orbitals, in PySCF (6 atoms): 8 s on 16 vCPUs (Intel Xeon).", "a repeat of two charges' ωB97M-V single points, for the orbital between them, in PySCF (6 atoms): 96 s on 4 vCPUs (Intel Xeon)."]}